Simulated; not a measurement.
{"formula": "CsLaCdBr6", "space_group": "P-31c", "property": "orbital make-up of the electronic states", "method": {"name": "r²SCAN+rVV10, with Löwdin's projections of the states", "program": "our DFT code", "known_error": "In our tests on 61 crystals, our DFT code and VASP agreed within 0.05 eV on a centre and 1 point on a share nine times in ten, but another choice of orbitals often changes a share by 10 to 60% of itself, and typically moves a centre by 0.1 eV, or by 0.3 for an early metal's d and 0.7 for a metal's p."}, "notes": ["Our DFT code projects the states on free atoms' orbitals, made orthogonal by Löwdin's method, and our own script averages over energy, so counts and shares are approximate.", "A shell's centre is the mean energy of the middle 80% of its filled states, over all its element's atoms, and its marks are the means around their 10% and 90% points. Its count includes its share of the bonds, so a formally empty shell has one too.", "In our tests against measurement (in arXiv:1505.05245 and arXiv:2007.11150), r²SCAN put the d states of Zn and Cd 1.6 to 3.2 eV too high.", "Energies are from the valence-band top, and states are counted down to −12 eV, or −17 for Cs 5p, La 5d, Cd 4d and Br 4p. A shell may have gaps between its marks, so its centre is a mean and needn't be a level. Weight in a distant band can pull a mark far out, and the centre too.", "The shares of the highest filled and the lowest empty state are means over any states that are degenerate with them. Those within 0.3 eV can differ, since a flatter band nearby can outweigh that state.", "The empty d shell of Cs isn't projected on, so the other atoms' shares take in part of that weight.", "The d shell of La is wide enough to take in part of the neighbours' states, so its weight in the filled states can be too high.", "The f shell of La is empty in the free atom, so its count is mixed in from other states, and its weight in the filled states depends much on the projection.", "r²SCAN puts the empty f levels of La too low, so their share of the lowest empty states can be too high.", "These states are calculated without spin–orbit coupling, which would split Br 4p and Cs 5p.", "The remaining notes are on the crystal's structure and ground state.", "The gap of a halide in r²SCAN+rVV10 is typically 25 to 35% too narrow, by our tests."], "caution": "Some of these results are doubtful; see the notes after them.", "structure": {"cell": {"a": 7.43, "c": 15.386}, "sites": [["Cs", "2b", 0, 0, 0], ["La", "2c", "1/3", "2/3", 0.25], ["Cd", "2d", "2/3", "1/3", 0.25], ["Br", "12i", 0.0164, 0.3865, 0.6414]], "relaxed_in": "r²SCAN+rVV10", "starting_structure": "a calculated one from the Alexandria database"}, "values": {"filled_shells": {"Cs 5p": {"electrons_per_atom": 6.0, "centre_eV": -6.19, "lower_mark_eV": -6.2, "upper_mark_eV": -6.1}, "La 5d": {"electrons_per_atom": 1.6, "centre_eV": null, "lower_mark_eV": null, "upper_mark_eV": -0.6}, "La 4f": {"electrons_per_atom": 0.2, "centre_eV": -0.52, "lower_mark_eV": -1.4, "upper_mark_eV": -0.2}, "Cd 4d": {"electrons_per_atom": 10.0, "centre_eV": -6.69, "lower_mark_eV": -6.8, "upper_mark_eV": -6.6}, "Br 4p": {"electrons_per_atom": 5.5, "centre_eV": -0.89, "lower_mark_eV": -2.1, "upper_mark_eV": -0.2}}, "shares_within_0.3_eV_of_the_valence_band_top_percent": {"Br 4p": 96, "Cd 4d": 2, "La 4f": 1, "the rest": 1}, "shares_within_0.3_eV_of_the_conduction_band_bottom_percent": {"La 4f": 28, "La 5d": 21, "Br 4p": 8, "the rest": 42}, "shares_of_the_highest_filled_state_percent": {"Br 4p": 96, "Cd 4d": 3, "La 4f": 1, "the rest": 1}, "shares_of_the_lowest_empty_state_percent": {"La 5d": 19, "La 4f": 9, "Br 4p": 9, "the rest": 63}}, "ground_state": {"method": "r²SCAN+rVV10", "program": "our DFT code", "energy_above_hull_meV_per_atom": 84, "magnetic_order": "none"}, "notes_on_the_results": {"notes": ["Part of La 5d lies far down, among the s bands, which pull its lower mark down to −12.9 eV, and can pull its centre too, which comes out at −2.56 eV, so neither is given as a value.", "The highest energy at which Cs 5p holds most of the states is −6.13 eV, and the next band begins 2.95 eV above that.", "The rest of the states lies in shells that aren't named, such as most elements' outer s, or in no orbital, as between the atoms. At the conduction-band bottom it is so large that the named shells are a poor description. Most metals' empty p shells aren't projected on, so their neighbours' counts and shares take in part of that weight."]}, "run_times": {"this_property": ["Our DFT code, r²SCAN+rVV10 single point with density of states (18 atoms, 48 k-points, 324-point k-mesh for the density of states): 40 s on 16 vCPUs (Intel Xeon)."]}}